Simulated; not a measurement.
{"fragment": "Rh(CH3)F5", "formula": "RhCH3F5", "face": "Rh(111)", "about": "Part of a network of reactions for the thermal atomic layer deposition of Rh on itself. The slab was cut from the crystal at rev-vdW-DF2's lattice (a = 3.811 Å), and is 6.6 Å thick, with its lowest 50% of atoms held. In rev-vdW-DF2's tests of this slab with Cl, CO and an adatom, a finer k-mesh than the energies' moved an energy of adsorption by up to 0.01 eV (0.6%), a wider cell (where the site was the same) by 0.04 eV (2.1%), and more held layers by 0.06 eV (3.0%), where the percentages are of those energies' mean size. The clean slab has no moment in rev-vdW-DF2, but r²SCAN+rVV10 has a magnetic state that is 3 meV an atom lower, which isn't used.", "method": "Plane-wave PAW DFT. rev-vdW-DF2 made the structures and vibrations, from starts that learned potentials proposed, and r²SCAN+rVV10, optB88-vdW and RPBE are single points on those structures. optB88-vdW is close kin to rev-vdW-DF2, so their agreement shows little, and RPBE has no dispersion, so it binds large fragments too weakly. A star marks what is adsorbed. Each fragment is alone in its cell on a clean face, where a film that grows is crowded and rough. Energies are electronic, with no zero-point energy unless they say so. The slab is Rh64, with its lowest 32 atoms held, in a cell of 1.01 nm² by 25 Å, with a dipole correction. Its k-mesh is 2×2 shifted for structures and 3×3 shifted for energies, which are extrapolated from a Gaussian smearing of 0.2 eV. Each energy had a search for lower electronic states. rev-vdW-DF2's also tested for a magnet, and the other methods have spin only where it found one. Free molecules and solids were relaxed in rev-vdW-DF2 too, in cells and meshes of their own, and each method has one cutoff for them and the slab. Atoms count as bonded within 1.22 times the sum of their covalent radii plus 0.1 Å, and hollows of different stacking aren't told apart. Wavenumbers are with the slab held still, so by the reduced mass the stretch of a bond to one of its atoms is too low, by up to about half where that atom is much the lighter.", "search": "The learned potential PET-MAD relaxed 112 starts, which were made by docking it at random sites. It then tried 96 changes to the lowest. Another learned potential relaxed 144 more starts. DFT relaxed 5 of the proposed structures.", "known_errors": ["Against 9 binding energies of H, O and small molecules on Ru, Rh and Ir, derived from measurements, the mean absolute error was 0.33 eV (29% of the mean size) in rev-vdW-DF2, 0.49 (43%) in r²SCAN+rVV10, 0.33 (29%) in optB88-vdW and 0.29 (25%) in RPBE. In rev-vdW-DF2, all of them were too strong. RPBE's error is mostly that of NH₃ and two alkanes, which it binds too weakly or not at all. In rev-vdW-DF2, 7 differences between them of over 0.2 eV (0.61 on average) were 25% off, and 100% had the right sign. So rev-vdW-DF2 missed our pass mark (0.2 eV and 25%, with differences under 50% off and 85% right in sign). Trends between faces are barely tested. No measured case had a halogen, a precursor or a large ligand, or was on Mo or a compound.", "In all 26 whole reactions that were checked against tabulated enthalpies (of metal halides, carbonyls and RuO₄), all four methods put the way from the gaseous precursor to the film too far uphill, by a mean 1.6 to 1.9 eV a molecule (47% to 57% of the mean size). Their spread doesn't show this error, and how it's shared among the steps is unknown.", "A random 75 early fragments were searched again, about three times as hard and from another seed. In rev-vdW-DF2 that found a state over 0.1 eV lower (3% of a mean formation energy) in 6 of them, by at most 0.8 eV. The larger ones among them had had about 50 to 65 starts on PET-MAD, where later ones have 112."], "first_starts_that_became_something_else_on_PET-MAD": {"Rh(CH3)F4* + F*": 34, "RhF5* + CH3*": 8, "Rh(CH3)F3* + 2 F*": 2, "RhF4* + CH3* + F*": 1}, "formation_energy_eV": {"reaction": "Rh(solid) + CH4(g) + 5 HF(g) → Rh(CH3)F5* + 3 H2(g)", "rev-vdW-DF2": 2.81, "r²SCAN+rVV10": 2.25, "optB88-vdW": 2.26, "RPBE": 3.97, "range": "1.72 eV, 61% of their mean size (0.56 eV without RPBE)", "signs": "agree"}, "in_rev-vdW-DF2": {"bonded": "F to 1 Rh (×3)", "bonds_to_the_slab_Å": {"F6–Rh(s)": [1.99], "F7–Rh(s)": [2.09], "F9–Rh(s)": [2.09]}, "own_bonds_Å": {"Rh1–C2": 2.02, "Rh1–F6": 2.27, "Rh1–F7": 2.0, "Rh1–F8": 1.87, "Rh1–F9": 2.0, "Rh1–F10": 1.87}, "bader_charge_e": -1.22, "bader_charges_e": {"Rh1": 1.55, "C2": -0.07, "F6": -0.61, "F7": -0.6, "F8": -0.5, "F9": -0.6, "F10": -0.5}, "work_function_eV": {"clean": 5.43, "with_it": 6.7}, "d_band_centre_of_the_bonded_atoms_when_clean_eV": -1.77, "moment_of_the_cell_μB": 1.01, "largest_move_of_a_slab_atom_Å": 0.06, "wavenumbers_cm-1": "37 38 46 54 79 88 112 126 180 195 198 210 225 250 311 322 416 424 436 562 607 617 820 822 1189 1382 1403 2949 3061 3085", "poses_and_their_eV_above_it_on_the_structures_mesh": [["F to 1 Rh (×3)", 0.0], ["Rh to 1 Rh; F to 1 Rh (×2); F to 2 Rh (×2)", 0.07]], "structure_Å": "Rh1 0.00 0.00 3.34; C2 1.46 0.84 4.45; H3 2.17 1.28 3.74; H4 1.91 0.02 5.04; H5 0.98 1.59 5.08; F6 -1.59 -0.91 2.01; F7 0.03 1.59 2.12; F8 0.06 -1.55 4.38; F9 1.39 -0.78 2.13; F10 -1.31 0.84 4.38; Rh(s) -1.48 -0.88 0.02; Rh(s) -0.11 1.50 0.04; Rh(s) 1.27 -0.88 0.04"}, "doubts": ["Some of these results are doubtful; see the notes after them."], "notes_on_the_results": {"doubts": ["It has a moment, but r²SCAN+rVV10 would make the whole slab a magnet. So that method ran without spin, and its energy includes rev-vdW-DF2's change with spin, of -0.12 eV.", "In DFT 2 of its 5 starts didn't stay whole, and the lowest of those became Rh(CH3)F4* + F*, so this minimum may be a high and short-lived one, whose energy is no guide to how strongly the face binds it."]}, "run_times": ["a search for a fragment's poses with the learned potential PET-MAD (74 atoms): 810 s on 16 vCPUs (Intel Xeon).", "relaxations with a learned potential, and not DFT (74 atoms): 20 s on one shared H100.", "rev-vdW-DF2 relaxation of a slab, 6 runs (64 to 74 atoms): 27 to 501 s each on 16 vCPUs (AMD EPYC, Intel Xeon).", "rev-vdW-DF2 single point on a slab, with a search for lower electronic states, 5 runs (64 to 74 atoms): 18 to 1,033 s each on 16 vCPUs (AMD EPYC, Intel Xeon).", "r²SCAN+rVV10 single point on a slab, with a search for lower electronic states, 2 runs (64 to 74 atoms): 101 to 348 s each on 16 vCPUs (AMD EPYC).", "optB88-vdW single point on a slab, with a search for lower electronic states, 2 runs (64 to 74 atoms): 40 to 711 s each on 16 vCPUs (AMD EPYC, Intel Xeon).", "RPBE single point on a slab, with a search for lower electronic states, 2 runs (64 to 74 atoms): 29 to 288 s each on 16 vCPUs (AMD EPYC).", "rev-vdW-DF2 force constants of an adsorbate by finite differences in the DFT code, 2 runs (74 atoms): 787 to 1,009 s each on 16 vCPUs (AMD EPYC, Intel Xeon)."]}